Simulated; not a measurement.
{"formula": "Ca2Al3Si4", "space_group": "Cmc2_1", "property": "surface energy and work function", "of": {"face": "(1 0 1)", "terminations": ["Ca, with Si at 0.33 Å beneath it as cut", "Ca, with Al2Si2 at 0.21 Å beneath it as cut"]}, "method": {"name": "r²SCAN on a slab", "program": "dft", "known_error": "In our r²SCAN tests, work functions were 0.2 eV too low on average and up to 0.7 (37 faces of 16 crystals), and five elements' mean surface energies within 21% of measurement; compounds' are untested."}, "notes": ["The surface stress is rough: in our test on one face of a metal, it went from 0.8 to 1.9 N/m with the mesh and the thickness.", "The slab's two sides differ, so its energy and stress are their means, and any pair of numbers is in the order of the terminations.", "The slab is bare and stoichiometric. A learned potential (PET-OMat) chose its cut and starting positions, from which r²SCAN relaxed it, with its middle held. A reconstruction may have been missed, and no other thickness was tried."], "structure": {"cell": {"a": 5.743, "b": 14.795, "c": 7.904}, "sites": [["Ca", "4a", 0, 0.1386, 0], ["Ca", "4a", 0, 0.352, 0.1853], ["Al", "4a", 0, 0.0701, 0.592], ["Al", "4a", 0, 0.2556, 0.5592], ["Al", "4a", 0, 0.4462, 0.5367], ["Si", "8b", 0.2155, 0.3119, 0.8295], ["Si", "8b", 0.2327, 0.0244, 0.3105]], "relaxed_in": "r²SCAN", "starting_structure": "a measured one from the Crystallography Open Database", "slab": {"atoms": 90, "thickness_A": 11.6, "surface_cell": {"a": 9.77, "b": 14.79, "gamma": 90.0}}}, "values": {"mean_surface_energy_J_per_m2": 0.71, "work_function_eV": [3.6, 3.75], "mean_tensile_surface_stress_averaged_over_directions_N_per_m": 1.2, "outer_atoms_move_out_from_slab_middle_A": [{"Ca": -0.16}, {"Ca": -0.02}]}, "ground_state": {"method": "r²SCAN", "program": "dft", "energy_above_hull_meV_per_atom": 194, "magnetic_order": "none"}, "notes_on_the_results": {"notes": ["The cut breaks 15.2 Ca–Al (3.11 to 3.43 Å), 9.7 Ca–Si (3.13 to 3.26 Å), 8.3 Al–Si (2.59 to 2.69 Å), 2.8 Ca–Ca (3.80 Å) and 2.8 Si–Si (2.48 to 2.67 Å) bonds per nm², besides 1.4 Al–Si (3.17 Å) contacts, for the two new faces together.", "Another cut of this face gives 0.74 J/m², as the mean of its two sides."]}, "run_times": {"this_property": ["The learned potential PET-OMat, first guess at the structure, which DFT may not use (18 atoms): 10 s on 4 vCPUs (AMD EPYC).", "The learned potential PET-OMat, screening and relaxations of candidate slabs, 3 runs (at most 112 atoms): from 2.0 min (1 face) to 6.2 min (13 faces) on 16 vCPUs (AMD EPYC), summing to 11 min.", "r²SCAN relaxation in a fixed cell, 6 runs (cell with vacuum): from 26 s (36 atoms, 35 k-points, 7 steps) to 3.2 min (90 atoms, 12 k-points, 7 steps) on 16 vCPUs (AMD EPYC), summing to 9.8 min.", "r²SCAN single point, 10 runs: from 28 s (18 atoms, 900 k-points) to 2.6 min (90 atoms, 24 k-points, cell with vacuum) on 16 vCPUs (AMD EPYC), summing to 13 min.", "Together these used 9.0 vCPU-hours.", "These runs were for 6 cuts of its faces together."]}}